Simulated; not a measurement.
{"formula": "CoCu5", "space_group": "C2/m", "property": "relaxed structure and formation energy", "method": {"name": "r²SCAN", "program": "dft", "known_error": "On magnetic metals in our tests, it missed measured formation enthalpies by 0.08 eV per atom and volumes by 2% on average. Its competing phases and elements may have used any of our builds. Put on one zero, their energies agreed within 0.13 meV per atom in nine of ten, but about one magnetic run in fifty ended in another state."}, "notes": ["A learned potential took the relaxation's first steps, and DFT finished it. No distortion of lower symmetry was looked for, except any that an order of spins or orbitals brings, so the crystal may be unstable against one.", "The hull is built from a list of measured and predicted phases of these elements, in the same method. Most of those were relaxed by a learned potential and then loosely by DFT, which in a few left the potential's cell as it was.", "In our tests the cohesive energies of 22 transition metals missed by 0.4 eV per atom on average, and a compound carries its elements' errors in proportion.", "The states at the Fermi level are averaged over about 0.1 eV.", "A label such as Cu1 counts that element's sites, in the structure's order.", "The formation energy is relative to ferromagnetic fcc Co (lower in r²SCAN than its usual form) and fcc Cu.", "Our list of phases has no other structure of this formula, so none was compared.", "r²SCAN puts the magnetic metals Cr, Fe and Co too low in energy beside many of their compounds, so one that has been made can seem unstable, most of all where that element is among its competing phases. In our tests, the formation energies of CoSb, Co₂P, Zr₂Co, HfCo₂, FeGe, FeSi and Cr₃Si lay about 0.1 to 0.2 eV per atom above measured ones, but those of Pt's alloys with Cr or Fe (CrPt₃, FePt, FePt₃ and Fe₃Pt) lay about as far below.", "r²SCAN can give a metal moments that are too large, or that the real one lacks, and can choose the wrong order."], "structure": {"cell": {"a": 11.047, "b": 2.511, "c": 5.084, "beta": 103.33}, "sites": [["Co", "2a", 0, 0, 0], ["Cu", "2c", 0, 0, 0.5], ["Cu", "4i", 0.3337, 0, 0.667], ["Cu", "4i", 0.3334, 0, 0.167]], "relaxed_in": "r²SCAN", "before_relaxation": {"source": "a calculated one from the Alexandria database", "space_group": "C2/m", "cell": {"a": 11.238, "b": 2.516, "c": 5.113, "beta": 103.12}, "sites": [["Co", "2a", 0, 0, 0], ["Cu", "2c", 0, 0, 0.5], ["Cu", "4i", 0.3342, 0, 0.669], ["Cu", "4i", 0.3345, 0, 0.1664]]}}, "values": {"formation_energy_eV_per_atom": 0.085, "energy_above_hull_meV_per_atom": 85, "cohesive_energy_eV_per_atom": 3.95, "band_gap_eV": 0.0, "states_at_fermi_level_per_eV_per_atom": 0.39, "unenhanced_sommerfeld_coefficient_mJ_per_K2_per_mol_of_atoms": 0.91, "density_g_per_cm3": 9.12, "volume_Å3_per_atom": 11.43, "magnetic_order": "antiferromagnetic", "kind_of_order_is_decided_in_this_method": true, "net_moment_μB_per_formula_unit": 0.0, "dimensions_of_bonding": 3, "is_polar": false, "nearest_neighbours_Å": {"Co–Co": 2.51, "Cu–Cu": 2.51}, "neighbours": {"Co": "2 Co at 2.51 Å and 10 Cu (8 at 2.53 and 2 at 2.54 Å) [cuboctahedron]", "Cu1": "10 Cu (2 at 2.51 and 8 at 2.53 Å) and 2 Co at 2.54 Å [cuboctahedron]", "Cu2": "10 Cu (2 at 2.51, 4 at 2.53 and 4 at 2.54 Å) and 2 Co at 2.53 Å [cuboctahedron]", "Cu3": "10 Cu (2 at 2.51, 6 at 2.53 and 2 at 2.54 Å) and 2 Co at 2.53 Å [cuboctahedron]"}, "lowest_mixture_of_other_formulas": [{"formula": "Cu", "share_of_atoms": 0.833}, {"formula": "Co", "share_of_atoms": 0.167}], "energy_above_that_mixture_meV_per_atom": 85}, "run_times": {"relaxation_and_ground_state": ["The learned potential PET-OMat, first guess at the structure, which DFT may not use (6 atoms): 8 s on 4 vCPUs (Intel Xeon).", "r²SCAN single point, 20 runs: from 13 s (6 atoms, 144 k-points, spin-polarised) to 6.4 min (24 atoms, 160 k-points, spin-polarised, light settings) on 4 vCPUs, summing to 26 min.", "r²SCAN single point (12 atoms, 735 k-points, spin-polarised): 5 s on one H100 GPU.", "r²SCAN relaxation, 2 runs (6 atoms, spin-polarised): 5 s (648 k-points, 5 steps) and 7 s (1,440 k-points, 4 steps) on one H100 GPU.", "r²SCAN relaxation, 3 runs (12 atoms, spin-polarised): from 47 s (294 k-points, 6 steps) to 1.8 min (720 k-points, 4 steps) on 16 vCPUs (AMD EPYC), summing to 3.8 min.", "r²SCAN relaxation (6 atoms, 1,470 k-points, spin-polarised, 4 steps): 2.4 min on 4 vCPUs (Intel Xeon 6975P-C).", "r²SCAN single point (12 atoms, 735 k-points, spin-polarised): 2.7 min on 16 vCPUs (AMD EPYC).", "r²SCAN relaxation (12 atoms, 735 k-points, spin-polarised, 4 steps): 6.3 min on 32 vCPUs (AMD EPYC).", "r²SCAN single point with band energies, 2 runs (12 atoms, 735 k-points, bands at 241 k-points, spin-polarised): 60 to 65 s each on 16 vCPUs (AMD EPYC).", "Together these used 7.6 vCPU-hours and 16 s of an H100."]}}